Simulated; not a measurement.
{"formula": "Ba2MnNbO6", "space_group": "Pnma", "property": "Bader charges", "method": {"name": "r²SCAN+U (U = 1.7 eV on Mn), with Bader's analysis of the density", "program": "our DFT code", "known_error": "In our tests on over 100 crystals, our DFT code's and VASP's mean charges of an element differed by 0.01 e in the median, and by about 0.3 e at most, in perchlorates, where our DFT code's match a calculation with all the electrons."}, "notes": ["A Bader charge is not an oxidation state: in a salt it's usually smaller, and in an alloy it also counts how the atoms share the space.", "Our own script averages the atoms' charges, and gives any maximum of the density on a bond between two like atoms of a non-metal or metalloid to those atoms.", "The remaining notes are on the crystal's structure and ground state.", "In our tests on oxides, the gap in r²SCAN with a U missed measured ones by 0.5 eV on average, and was about as often too wide as too narrow.", "r²SCAN+U can choose the wrong magnetic order, or give one to a crystal that really has none."], "caution": "The crystal's structure or ground state is in some doubt; see the notes after the results.", "values": {"mean_charges_e": {"Ba": 1.59, "Mn": 1.84, "Nb": 2.79, "O": -1.3}, "mean_basin_volumes_Å3": {"Ba": 21.1, "Mn": 8.1, "Nb": 8.9, "O": 12.6}}, "structure": {"cell": {"a": 11.614, "b": 7.953, "c": 5.829}, "sites": [["Ba", "8d", 0.1251, 0.0005, 0.2364], ["Mn", "4c", 0.3738, 0.25, 0.237], ["Nb", "4c", 0.125, 0.25, 0.734], ["O", "4c", 0.0012, 0.25, 0.4817], ["O", "4c", 0.008, 0.25, 0.9663], ["O", "4c", 0.2465, 0.25, 0.9566], ["O", "4c", 0.2502, 0.25, 0.4709], ["O", "8d", 0.1258, 0.5029, 0.7299]], "relaxed_in": "r²SCAN+U (U = 1.7 eV on Mn)", "starting_structure": "a calculated one from the Alexandria database"}, "ground_state": {"method": "r²SCAN+U", "program": "our DFT code", "energy_above_hull_meV_per_atom": 1, "magnetic_order": "antiferromagnetic"}, "notes_on_the_results": {"notes": ["The remaining notes are on the crystal's structure and ground state.", "In rougher runs, whose k-points may differ, another magnetic order lies only 2.8 meV per Mn above the one that is given, and has a gap in r²SCAN+U that is about 0.4 eV wider."]}, "run_times": {"this_property": ["Our DFT code, r²SCAN+U single point with Bader charges (40 atoms, 80 k-points, spin-polarised): 2.3 min on 16 vCPUs (Intel Xeon)."]}}